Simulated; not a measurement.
{"formula": "LuNiH4", "space_group": "Cmcm", "property": "electric field gradients and quadrupole couplings", "method": {"name": "r²SCAN", "program": "dft", "known_error": "In our tests on 74 crystals, 83 quadrupole couplings of various elements lay typically 10% from the measured ones, and within 25% four times in five, though small ones can be far off."}, "notes": ["The gradients are for atoms at rest. Vzz is the tensor's principal value of largest size. A coupling is the size of eQVzz/h, for the isotope's tabulated quadrupole moment Q (Stone, IAEA, INDC(NDS)-0833, 2021). A site's number counts its element's sites in the structure's order.", "Spin–orbit coupling is left out, which can move the gradients at and beside Lu. In our tests it moved some heavy elements' by next to nothing, and Bi's in Bi₂Se₃ by over half.", "Our tests had no ²H."], "caution": "Some of these results are doubtful; see the notes after them.", "structure": {"cell": {"a": 3.527, "b": 11.294, "c": 4.615}, "sites": [["Lu", "4c", 0, 0.3658, 0.25], ["Ni", "4c", 0, 0.0961, 0.25], ["H", "4a", 0, 0, 0], ["H", "4c", 0, 0.5855, 0.25], ["H", "8f", 0, 0.1935, 0.506]], "relaxed_in": "r²SCAN", "starting_structure": "a calculated one from the Alexandria database"}, "values": {"sites": {"Lu": {"Vzz_1e21_V_per_m2": 9.32, "asymmetry": 0.34, "isotope": "175Lu", "quadrupole_coupling_size_MHz": 786, "highest_NQR_line_MHz": 166}, "Ni": {"Vzz_1e21_V_per_m2": null}, "H1": {"Vzz_1e21_V_per_m2": 1.27, "asymmetry": 0.01, "Vzz_axis": "towards a neighbouring Ni", "isotope": "2H", "quadrupole_coupling_size_MHz": 0.088, "highest_NQR_line_MHz": 0.066}, "H2": {"Vzz_1e21_V_per_m2": 0.29, "asymmetry": 0.99, "isotope": "2H", "quadrupole_coupling_size_MHz": 0.02, "highest_NQR_line_MHz": 0.02}, "H3": {"Vzz_1e21_V_per_m2": 0.31, "asymmetry": 0.15, "Vzz_axis": "towards a neighbouring Ni", "isotope": "2H", "quadrupole_coupling_size_MHz": 0.021, "highest_NQR_line_MHz": 0.017}}}, "ground_state": {"method": "r²SCAN", "program": "dft", "energy_above_hull_meV_per_atom": 0, "magnetic_order": "none"}, "notes_on_the_results": {"notes": ["In 10²¹ V/m², Vzz comes out as +0.44 (asymmetry 0.10) at Ni. That isn't given as a value, since it changes much with the k-points.", "At Lu, a coarser mesh of k-points may change the gradient by up to a quarter, or by 0.04 × 10²¹ V/m² where it is small.", "Where the asymmetry is near 1, Vzz's sign and axis say little.", "The remaining notes are on the crystal's structure and ground state.", "The crystal's relaxation began in space group P2_1/m with 12 atoms in the primitive cell, and ended within 0.03 Å of the higher symmetry of space group Cmcm."]}, "run_times": {"this_property": ["r²SCAN single point with electric field gradients, 2 runs (12 atoms): 25 s (980 k-points) and 26 s (1,944 k-points) on 16 vCPUs (Intel Xeon)."]}}